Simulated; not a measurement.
{"material": "V₃Pt on AlP(110)", "family": "metallic compounds on III–V and II–VI semiconductors", "design": {"semiconductor": "AlP", "face": "(110)", "contact": "V3Pt"}, "name": "V₃Pt on AlP(110)", "semiconductor": "AlP", "semiconductor_face": "(110)", "contact": "V3Pt", "contact_structure": "relaxed from COD 1538794", "contact_space_group": "Pm-3n", "spin": "none, so any magnetic order is left out", "terminating_element": null, "segregated_element": null, "method": "Periodic cells of alternating semiconductor and contact, each with two interfaces and its own orientation of the contact, which takes the strain. The learned potential PET-MAD chose each cell's endings and arrangement. Our DFT code then relaxed all but the semiconductor's middle in r²SCAN (PAW, 480 eV). A barrier joins r²SCAN's Fermi level to the bulk's HSE06 band edges through the electrostatic potential in that middle, with spin–orbit coupling in the valence edge. It and the interface energy are means of the cell's two interfaces. The interface energy is against the bulk semiconductor and the strained contact, whose strain energy is the learned potential's, at the chemical potentials given, which are in the middle of any range that is left free, and against the pure element for any added atoms. That with no reservoir has each cell at the potentials that favour it least, of those that the two crystals allow. A relaxation has settled once its forces are under 0.12 eV/Å and the next step promises under 0.03 eV, or once they are under 0.35 eV/Å and two steps have gained under 0.03 eV.", "check_against_measurements": {"summary": "This method failed its comparison with measurements on such contacts. Against 47 published barriers of cleanly laid contacts on III–V crystals, nearly all pure metals and two on an antimony-covered face, it was 0.30 eV off (root mean square), and 0.19 eV too low on average. The difference between two contacts on one crystal was 0.22 eV off, which is worse than the 0.17 eV of predicting none, though the difference between two semiconductors under one metal did beat that. These compounds, the ordered alloys and interface energies are unchecked. So these values are this method's, and aren't known to be a real contact's.", "properties": {}}, "notes": ["every interface is clean and at 0 K; the search lets the outer 3 to 4 Å of each crystal mix, which for a reactive metal can take up most or all of the contact, as that may be only 11 Å thick", "the search is short and can miss the lowest arrangement, and the barriers have no image lowering or band bending", "the k-mesh is shifted to leave out the zone's centre, so states at a band's very edge aren't sampled; a negative barrier means that the Fermi level lies in the band, and its size is rough", "VASP supplied the band edges' small steps from the k-mesh to the true extrema, and the spin–orbit shift"], "caution": "Some of these results are doubtful; see the notes after them.", "electron_barrier_eV": 1.07, "hole_barrier_eV": 1.19, "hse06_band_gap_eV": 2.26, "interface_energy_J_per_m2": 0.89, "interface_energy_with_no_reservoir_J_per_m2": 1.5, "values_are": "means over the cells", "cells_without_a_result": 0, "barrier_standard_error_eV": 0.23, "barrier_standard_error_is": "from the difference between a cell's two interfaces", "chemical_potentials_against_the_elements_eV": {"Al": -0.75, "P": -0.75, "V": -0.32, "Pt": -0.97}, "cells": [{"contact_face": "(110)", "contact_strains_percent": [-0.9, -0.9], "area_angstrom2": 63.5, "formula": "Al39P42Pt16V40", "electron_barrier_eV": 1.07, "hole_barrier_eV": 1.19, "interface_energy_J_per_m2": 0.89, "rough_electron_barriers_at_the_semiconductors_upper_and_lower_faces_from_the_field_in_its_middle_eV": [0.84, 1.3], "k_mesh": [4, 4, 1], "largest_force_eV_per_angstrom": 0.069, "relaxation_settled": true, "thickest_mixed_layer_angstrom": 1.9, "contact_atoms": 56, "contact_atoms_over_3.6_angstrom_from_the_semiconductors": 26, "structure_from_the_learned_potential": {"lattice_angstrom": [[3.869, 5.472, 0.0], [-7.738, 5.472, 0.0], [4.054, -2.0, 37.815]], "species": ["V", "V", "V", "V", "V", "V", "V", "V", "V", "V", "V", "V", "P", "Pt", "Pt", "P", "Pt", "Pt", "P", "Al", "Al", "Al", "Al", "Al", "P", "P", "P", "Al", "P", "Al", "Al", "Al", "P", "P", "Al", "P", "Al", "P", "Al", "P", "Al", "P", "Al", "P", "Al", "P", "Al", "P", "Al", "P", "Al", "P", "Al", "P", "Al", "P", "Al", "P", "Al", "P", "Al", "P", "Al", "P", "Al", "P", "Al", "P", "Al", "P", "Al", "P", "Al", "P", "Al", "P", "P", "P", "P", "Al", "Al", "Al", "Al", "P", "P", "Al", "Al", "P", "Al", "P", "P", "Al", "P", "Al", "V", "Pt", "P", "V", "Pt", "V", "V", "Pt", "Pt", "P", "P", "V", "V", "V", "V", "V", "V", "V", "V", "V", "V", "V", "V", "Pt", "Pt", "Pt", "Pt", "V", "V", "V", "V", "V", "V", "V", "V", "V", "V", "V", "V", "Pt", "Pt", "Pt", "Pt"], "cartesian_positions_angstrom": [[-3.295, 6.329, -15.621], [-0.46, 6.255, -15.552], [0.56, 3.576, -15.472], [-4.24, 9.108, -15.398], [-0.004, 0.815, -14.737], [-3.783, 3.615, -14.696], [-1.936, 2.195, -14.676], [-5.729, 4.962, -14.546], [-2.387, 7.778, -13.894], [-5.196, 7.609, -13.855], [-1.543, 4.915, -13.794], [1.624, 4.886, -13.759], [-3.694, 5.846, -13.338], [-0.052, 6.961, -13.076], [-0.047, 2.84, -12.957], [-6.709, 6.272, -12.61], [-3.755, 9.619, -12.441], [-4.01, 4.034, -11.992], [0.084, 4.914, -11.815], [-2.144, 2.563, -11.628], [-5.673, 8.454, -11.384], [-1.988, 8.222, -11.247], [-3.822, 10.885, -10.0], [-3.941, 5.288, -9.847], [-5.787, 6.871, -9.621], [2.024, 6.848, -9.623], [-2.056, 6.73, -9.492], [0.009, 5.607, -9.556], [-3.858, 9.626, -7.866], [-1.912, 2.763, -7.714], [-5.763, 8.217, -7.706], [-1.982, 8.202, -7.669], [-3.896, 4.061, -7.766], [0.032, 4.109, -7.731], [-3.876, 5.441, -5.828], [-1.95, 6.819, -5.765], [0.008, -0.008, -5.855], [-5.792, 6.834, -5.792], [0.007, 5.486, -5.795], [-1.922, 1.37, -5.798], [-1.935, 8.208, -3.869], [-3.869, 4.104, -3.869], [1.935, 2.736, -3.869], [-3.869, 9.576, -3.869], [-1.935, 2.736, -3.869], [0.0, 4.104, -3.869], [-3.869, 5.472, -1.935], [-1.935, 6.84, -1.935], [0.0, 0.0, -1.935], [-5.804, 6.84, -1.935], [0.0, 5.472, -1.935], [-1.935, 1.368, -1.935], [-1.935, 8.208, 0.0], [-3.869, 4.104, 0.0], [1.935, 2.736, 0.0], [-3.869, 9.576, 0.0], [-1.935, 2.736, 0.0], [0.0, 4.104, 0.0], [-3.869, 5.472, 1.935], [-1.935, 6.84, 1.935], [0.0, 0.0, 1.935], [-5.804, 6.84, 1.935], [0.0, 5.472, 1.935], [-1.935, 1.368, 1.935], [-1.935, 8.208, 3.869], [-3.869, 4.104, 3.869], [1.935, 2.736, 3.869], [-3.869, 9.576, 3.869], [-1.935, 2.736, 3.869], [0.0, 4.104, 3.869], [-3.88, 5.48, 5.798], [-1.938, 6.839, 5.817], [0.005, -0.019, 5.813], [-5.815, 6.84, 5.802], [-0.004, 5.47, 5.805], [-1.929, 1.348, 5.78], [-3.877, 4.097, 7.726], [-3.877, 9.547, 7.769], [-0.004, 4.105, 7.758], [-1.953, 2.764, 7.657], [-5.812, 8.2, 7.739], [-1.93, 8.185, 7.77], [-3.909, 11.004, 9.633], [1.89, 6.892, 9.58], [-5.77, 6.755, 9.602], [-3.837, 5.422, 9.687], [0.004, 5.446, 9.722], [-1.93, 6.832, 9.734], [-1.901, 2.784, 11.502], [0.263, 3.882, 11.615], [-3.941, 4.233, 11.752], [-1.91, 8.106, 11.781], [-4.249, 10.47, 11.903], [-5.905, 7.531, 11.829], [1.379, 5.526, 13.035], [-3.97, 8.489, 13.102], [-0.754, 6.579, 13.168], [-4.388, 5.852, 13.633], [-0.515, 2.727, 13.695], [-3.178, 2.955, 13.791], [-7.005, 5.837, 13.813], [-1.747, 5.054, 14.626], [-1.746, 9.139, 14.679], [-5.539, 7.688, 14.9], [2.203, 6.374, 15.001], [0.826, 4.283, 15.381], [-3.181, 7.069, 15.394], [-4.262, 9.832, 15.452], [-0.107, 7.012, 15.474], [-3.643, 4.309, 16.26], [-1.712, 2.985, 16.272], [0.255, 1.594, 16.27], [-5.54, 5.69, 16.27], [-5.083, 8.389, 17.172], [-1.189, 5.661, 17.154], [-2.185, 8.392, 17.152], [1.697, 5.677, 17.22], [-3.614, 10.46, 18.0], [0.237, 7.743, 18.03], [-3.617, 6.342, 18.002], [0.245, 3.63, 18.008], [-6.048, 7.032, 18.863], [-2.171, 4.31, 18.86], [-5.082, 4.303, 18.87], [-1.193, 1.589, 18.866], [-3.626, 8.393, 19.705], [0.246, 5.699, 19.736], [-1.687, 7.038, 19.739], [2.187, 4.316, 19.713], [-7.029, 5.65, 20.562], [-3.129, 2.953, 20.597], [-4.103, 5.674, 20.574], [-0.238, 2.964, 20.553], [-5.557, 7.697, 21.406], [-1.678, 5.008, 21.441], [-1.722, 9.082, 21.421], [2.208, 6.403, 21.424]]}, "structure_relaxed_in_r2scan": {"lattice_angstrom": [[3.869, 5.472, 0.0], [-7.738, 5.472, 0.0], [4.06, -1.945, 37.819]], "species": ["V", "V", "V", "V", "V", "V", "V", "V", "V", "V", "V", "V", "P", "Pt", "Pt", "P", "Pt", "Pt", "P", "Al", "Al", "Al", "Al", "Al", "P", "P", "P", "Al", "P", "Al", "Al", "Al", "P", "P", "Al", "P", "Al", "P", "Al", "P", "Al", "P", "Al", "P", "Al", "P", "Al", "P", "Al", "P", "Al", "P", "Al", "P", "Al", "P", "Al", "P", "Al", "P", "Al", "P", "Al", "P", "Al", "P", "Al", "P", "Al", "P", "Al", "P", "Al", "P", "Al", "P", "P", "P", "P", "Al", "Al", "Al", "Al", "P", "P", "Al", "Al", "P", "Al", "P", "P", "Al", "P", "Al", "V", "Pt", "P", "V", "Pt", "V", "V", "Pt", "Pt", "P", "P", "V", "V", "V", "V", "V", "V", "V", "V", "V", "V", "V", "V", "Pt", "Pt", "Pt", "Pt", "V", "V", "V", "V", "V", "V", "V", "V", "V", "V", "V", "V", "Pt", "Pt", "Pt", "Pt"], "cartesian_positions_angstrom": [[-3.322, 6.299, -15.658], [-0.467, 6.245, -15.557], [0.545, 3.552, -15.513], [-4.258, 9.097, -15.367], [-0.042, 0.783, -14.677], [-3.786, 3.622, -14.687], [-1.947, 2.167, -14.649], [-5.744, 4.958, -14.545], [-2.378, 7.809, -13.93], [-5.156, 7.617, -13.826], [-1.56, 4.896, -13.794], [1.63, 4.889, -13.789], [-3.659, 5.85, -13.329], [-0.082, 6.914, -13.084], [0.007, 2.854, -13.016], [-6.668, 6.264, -12.599], [-3.741, 9.634, -12.402], [-4.032, 4.024, -12.018], [0.087, 4.892, -11.815], [-2.133, 2.557, -11.699], [-5.682, 8.497, -11.354], [-1.992, 8.182, -11.241], [-3.827, 10.883, -9.977], [-3.959, 5.249, -9.862], [-5.79, 6.869, -9.629], [2.018, 6.864, -9.66], [-2.071, 6.701, -9.488], [0.013, 5.61, -9.551], [-3.862, 9.619, -7.854], [-1.921, 2.761, -7.736], [-5.767, 8.209, -7.706], [-1.984, 8.192, -7.672], [-3.906, 4.063, -7.763], [0.03, 4.107, -7.729], [-3.878, 5.441, -5.831], [-1.95, 6.817, -5.764], [0.002, -0.005, -5.855], [-5.794, 6.833, -5.787], [0.007, 5.484, -5.8], [-1.924, 1.377, -5.807], [-1.935, 8.208, -3.869], [-3.869, 4.104, -3.869], [1.935, 2.736, -3.869], [-3.869, 9.576, -3.869], [-1.935, 2.736, -3.869], [0.0, 4.104, -3.869], [-3.869, 5.472, -1.935], [-1.935, 6.84, -1.935], [0.0, 0.0, -1.935], [-5.804, 6.84, -1.935], [0.0, 5.472, -1.935], [-1.935, 1.368, -1.935], [-1.935, 8.208, 0.0], [-3.869, 4.104, 0.0], [1.935, 2.736, 0.0], [-3.869, 9.576, 0.0], [-1.935, 2.736, 0.0], [0.0, 4.104, 0.0], [-3.869, 5.472, 1.935], [-1.935, 6.84, 1.935], [0.0, 0.0, 1.935], [-5.804, 6.84, 1.935], [0.0, 5.472, 1.935], [-1.935, 1.368, 1.935], [-1.935, 8.208, 3.869], [-3.869, 4.104, 3.869], [1.935, 2.736, 3.869], [-3.869, 9.576, 3.869], [-1.935, 2.736, 3.869], [0.0, 4.104, 3.869], [-3.873, 5.473, 5.802], [-1.934, 6.837, 5.819], [0.012, -0.026, 5.817], [-5.808, 6.834, 5.795], [-0.002, 5.462, 5.814], [-1.923, 1.337, 5.777], [-3.862, 4.079, 7.721], [-3.866, 9.532, 7.767], [-0.0, 4.09, 7.766], [-1.943, 2.739, 7.661], [-5.804, 8.191, 7.726], [-1.916, 8.167, 7.78], [-3.892, 10.994, 9.621], [1.888, 6.853, 9.574], [-5.747, 6.722, 9.557], [-3.815, 5.406, 9.671], [-0.0, 5.417, 9.741], [-1.917, 6.825, 9.754], [-1.923, 2.662, 11.533], [0.257, 3.773, 11.58], [-3.95, 4.223, 11.746], [-1.922, 8.073, 11.83], [-4.236, 10.498, 11.918], [-5.857, 7.478, 11.774], [1.37, 5.387, 13.072], [-3.982, 8.492, 13.115], [-0.694, 6.532, 13.142], [-4.391, 5.847, 13.62], [-0.496, 2.803, 13.737], [-3.209, 2.981, 13.781], [-6.957, 5.842, 13.819], [-1.764, 5.097, 14.724], [-1.728, 9.182, 14.751], [-5.549, 7.699, 14.89], [2.219, 6.417, 14.975], [0.819, 4.327, 15.439], [-3.193, 7.125, 15.447], [-4.258, 9.87, 15.456], [-0.117, 7.041, 15.461], [-3.648, 4.34, 16.313], [-1.753, 2.993, 16.298], [0.258, 1.654, 16.289], [-5.541, 5.729, 16.324], [-5.102, 8.401, 17.172], [-1.203, 5.704, 17.222], [-2.184, 8.432, 17.18], [1.695, 5.744, 17.223], [-3.644, 10.506, 18.01], [0.238, 7.79, 18.057], [-3.624, 6.39, 18.03], [0.229, 3.679, 18.022], [-6.048, 7.074, 18.894], [-2.186, 4.36, 18.885], [-5.099, 4.344, 18.877], [-1.196, 1.624, 18.872], [-3.636, 8.444, 19.719], [0.245, 5.739, 19.757], [-1.698, 7.097, 19.757], [2.168, 4.351, 19.724], [-7.022, 5.712, 20.577], [-3.131, 3.008, 20.61], [-4.123, 5.695, 20.616], [-0.25, 2.974, 20.558], [-5.555, 7.734, 21.411], [-1.695, 5.046, 21.45], [-1.736, 9.14, 21.418], [2.19, 6.433, 21.424]]}}], "notes_on_the_results": {"notes": ["in cell 1 the two interfaces together are rich in the semiconductor's anions, as the search could choose among a face's endings and add atoms; a real contact with fewer to draw on could have another barrier", "in its cell the two crystals have mixed, so the interface isn't abrupt: the barrier there is that of the mixed layer found, and not of the contact's own crystal and face, and the interface energy includes the heat of that reaction, as far as this thin cell and short search let it go", "the search could add or remove atoms at the chemical potentials given, as if from a reservoir, and the interface energy includes what that gained; had the two crystals been their only source, with pure elements left over, the same cells would give 1.50 J/m², or less if those elements reacted in turn"]}, "run_times": ["structure search with the learned potential PET-MAD (137 atoms): 1,120 s on 16 vCPUs (AMD EPYC).", "r²SCAN relaxation in our DFT code (137 atoms): 323 s on 16 vCPUs (Intel Xeon).", "r²SCAN single point in our DFT code (137 atoms): 1,597 s on 16 vCPUs (Intel Xeon)."]}